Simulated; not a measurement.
{"formula": "C9H11Cl2NO2", "space_group": "C2/m", "property": "electric field gradients and quadrupole couplings", "method": {"name": "r²SCAN+rVV10", "program": "dft", "known_error": "In our tests on 74 crystals, 83 quadrupole couplings of various elements lay typically 10% from the measured ones, and within 25% four times in five, though small ones can be far off."}, "notes": ["The gradients are for atoms at rest. Vzz is the tensor's principal value of largest size. A coupling is the size of eQVzz/h, for the isotope's tabulated quadrupole moment Q (Stone, IAEA, INDC(NDS)-0833, 2021). A site's number counts its element's sites in the structure's order.", "Our tests had no ²H, and no ¹⁴N in a molecule. Where water or a CH₃, NH₃ or NH₄ group turns, a measured coupling is an average, and can be far smaller.", "The remaining notes are on the crystal's structure and ground state.", "In a crystal of molecules, the gap in r²SCAN+rVV10 was typically 35 to 45% narrower than by G₀W₀ in our tests."], "caution": "Some of these results are doubtful; see the notes after them.", "structure": {"cell": {"a": 12.607, "b": 8.686, "c": 8.846, "beta": 106.62}, "sites": [["C", "4i", 0.1622, 0, 0.0403], ["C", "4i", 0.2093, 0, 0.3203], ["C", "4i", 0.2884, 0, 0.0892], ["C", "8j", 0.0412, 0.3629, 0.7526], ["C", "8j", 0.1673, 0.3575, 0.807], ["C", "8j", 0.2187, 0.3572, 0.6672], ["H", "4i", 0.0412, 0, 0.1544], ["H", "8j", 0.0091, 0.3498, 0.8547], ["H", "8j", 0.0098, 0.2678, 0.6712], ["H", "8j", 0.1536, 0.3611, 0.5551], ["H", "8j", 0.1916, 0.2529, 0.8762], ["H", "8j", 0.2314, 0.246, 0.3291], ["O", "4i", 0.1029, 0, 0.9025], ["O", "4i", 0.5, 0, 0.3316], ["N", "4i", 0.1254, 0, 0.168], ["Cl", "4i", 0.1383, 0, 0.4704], ["Cl", "4i", 0.333, 0, 0.914]], "relaxed_in": "r²SCAN+rVV10", "starting_structure": "a measured one from the Crystallography Open Database"}, "values": {"sites": {"C1": {"Vzz_1e21_V_per_m2": 3.38, "asymmetry": 0.38}, "C2": {"Vzz_1e21_V_per_m2": -3.69, "asymmetry": 0.99}, "C3": {"Vzz_1e21_V_per_m2": 4.14, "asymmetry": 0.09}, "C4": {"Vzz_1e21_V_per_m2": 3.63, "asymmetry": 0.34}, "C5": {"Vzz_1e21_V_per_m2": -1.21, "asymmetry": 0.95}, "C6": {"Vzz_1e21_V_per_m2": -1.24, "asymmetry": 0.75}, "H1": {"Vzz_1e21_V_per_m2": 2.63, "asymmetry": 0.21, "isotope": "2H", "quadrupole_coupling_size_MHz": 0.182, "highest_NQR_line_MHz": 0.146}, "H2": {"Vzz_1e21_V_per_m2": 2.61, "asymmetry": 0.06, "isotope": "2H", "quadrupole_coupling_size_MHz": 0.18, "highest_NQR_line_MHz": 0.138}, "H3": {"Vzz_1e21_V_per_m2": 2.68, "asymmetry": 0.06, "isotope": "2H", "quadrupole_coupling_size_MHz": 0.185, "highest_NQR_line_MHz": 0.142}, "H4": {"Vzz_1e21_V_per_m2": 2.69, "asymmetry": 0.04, "isotope": "2H", "quadrupole_coupling_size_MHz": 0.186, "highest_NQR_line_MHz": 0.141}, "H5": {"Vzz_1e21_V_per_m2": 2.74, "asymmetry": 0.01, "isotope": "2H", "quadrupole_coupling_size_MHz": 0.189, "highest_NQR_line_MHz": 0.142}, "H6": {"Vzz_1e21_V_per_m2": 2.75, "asymmetry": 0.03, "isotope": "2H", "quadrupole_coupling_size_MHz": 0.19, "highest_NQR_line_MHz": 0.144}, "O1": {"Vzz_1e21_V_per_m2": -13.6, "asymmetry": 0.48, "isotope": "17O", "quadrupole_coupling_size_MHz": 8.43, "highest_NQR_line_MHz": 2.43}, "O2": {"Vzz_1e21_V_per_m2": -18.2, "asymmetry": 0.99, "isotope": "17O", "quadrupole_coupling_size_MHz": 11.3, "highest_NQR_line_MHz": 2.98}, "N": {"Vzz_1e21_V_per_m2": -7.26, "asymmetry": 0.43, "isotope": "14N", "quadrupole_coupling_size_MHz": 3.59, "highest_NQR_line_MHz": 3.08}, "Cl1": {"Vzz_1e21_V_per_m2": 35.3, "asymmetry": 0.02, "Vzz_axis": "towards a neighbouring C", "isotope": "35Cl", "quadrupole_coupling_size_MHz": 69.7, "highest_NQR_line_MHz": 34.8}, "Cl2": {"Vzz_1e21_V_per_m2": 35.3, "asymmetry": 0.09, "Vzz_axis": "towards a neighbouring C", "isotope": "35Cl", "quadrupole_coupling_size_MHz": 69.7, "highest_NQR_line_MHz": 34.9}}}, "ground_state": {"method": "r²SCAN+rVV10", "program": "dft", "energy_above_hull_meV_per_atom": 238, "magnetic_order": "none"}, "notes_on_the_results": {"notes": ["By Löwdin's projections, Cl1's p orbital along the axis of Vzz holds 1.29 electrons, and the two across it 1.96 each on average; Cl2's p orbital along the axis of Vzz holds 1.29 electrons, and the two across it 1.95 each on average. These counts move charge from anions to cations, so they compare only between sites with like neighbours, and to about 0.03 electron. In our tests such counts followed large changes of a gradient, but not always those of about 10%.", "Where the asymmetry is near 1, Vzz's sign and axis say little.", "The remaining notes are on the crystal's structure and ground state.", "Its volume ends 8% smaller and its cell's c ends 7% shorter than in the measured structure from which it began. The calculation leaves out thermal and zero-point expansion."]}, "run_times": {"this_property": ["r²SCAN+rVV10 single point with electric field gradients (50 atoms, 84 k-points): 11 s on 16 vCPUs (AMD EPYC).", "r²SCAN+rVV10 single point (50 atoms, 84 k-points): 22 s on 16 vCPUs (AMD EPYC).", "Together these used 8.8 vCPU-minutes."]}}